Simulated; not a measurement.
{"formula": "Y2PtSi3", "space_group": "P6/mmm", "property": "Raman spectrum", "method": {"name": "harmonic modes at Γ, from force constants by perturbation theory in r²SCAN", "program": "The DFT code, with our own scripts for the modes and their symmetries", "known_error": "In our tests on 8 metals, half of 23 measured Raman lines were met within 2.1%, but three were 13 to 15% off."}, "notes": ["Only a few kinds of bond are examined in naming a mode's motion, so it may also stretch others.", "The lines' areas aren't calculated.", "The k-points can move a metal's low modes far: in our tests a denser mesh raised one by half in one metal, and made a large imaginary one real in another.", "The values leave out spin–orbit coupling."], "caution": "Some of these results are doubtful; see the notes after them.", "structure": {"cell": {"a": 8.099, "c": 4.12}, "sites": [["Y", "1a", 0, 0, 0], ["Y", "3f", 0.5, 0, 0], ["Pt", "2d", "1/3", "2/3", 0.5], ["Si", "6m", 0.166, 0.332, 0.5]], "relaxed_in": "r²SCAN", "starting_structure": "a calculated one from the Materials Cloud three-dimensional crystals database, as copied in the data set Massive Atomic Diversity"}, "values": {"lines_allowed_by_symmetry": 5, "strongest_line_cm-1": null, "strongest_line_percent_of_area": null, "strongest_line_efficiency_1e-9_per_cm_per_sr": null, "total_efficiency_1e-9_per_cm_per_sr": null, "lines": [{"frequency_cm-1": 100, "symmetry": "E2g", "kinetic_energy_and_motion": "Pt 89%"}, {"frequency_cm-1": 200, "symmetry": "E1g", "kinetic_energy_and_motion": "Si 100%"}, {"frequency_cm-1": 326, "symmetry": "E2g", "kinetic_energy_and_motion": "Si 89%; stretches Pt–Si"}, {"frequency_cm-1": 443, "symmetry": "A1g", "kinetic_energy_and_motion": "Si 100%; stretches Pt–Si"}, {"frequency_cm-1": 468, "symmetry": "E2g", "kinetic_energy_and_motion": "Si 99%; stretches Si–Si"}], "optical_modes_by_where_symmetry_allows_them": {"Raman": "A1g + E1g + 3E2g", "infrared": "3A2u + 5E1u", "neither Raman nor infrared": "A2g + 2B1g + 2B1u + 2B2u + 2E2u"}}, "ground_state": {"method": "r²SCAN", "program": "dft", "energy_above_hull_meV_per_atom": 0, "magnetic_order": "none"}, "notes_on_the_results": {"notes": ["In r²SCAN the crystal has no gap, so any laser would be in resonance.", "A separate calculation of its harmonic spectrum, by frozen waves, found no imaginary mode at its own wavevectors.", "The remaining notes are on the crystal's structure and ground state.", "The crystal's relaxation began in space group P6_3/mmc with 24 atoms in the primitive cell, and ended within 0.03 Å of the higher symmetry of space group P6/mmm.", "Learned potentials relaxed some other structures of this formula and put them higher, and DFT didn't calculate them, so one may still be lower."]}, "run_times": {"this_property": ["r²SCAN DFPT Γ-point phonons with their ground state (12 atoms, 432 k-points): 9.3 min on 16 vCPUs (AMD EPYC)."]}}